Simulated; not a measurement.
{"formula": "Hg2Mn3O8", "space_group": "C2/m", "property": "refractive index and optical absorption", "method": {"name": "r²SCAN+U by independent particles, moved to HSE06's gap, without excitons, local fields, phonons or spin–orbit coupling", "program": "dft", "known_error": "We have no test on magnets, and in our tests on 54 other crystals with direct gaps over 1.2 eV, it missed the refractive index measured below the gap by 3% on average."}, "notes": ["In a magnet one shift for all transitions is crude, and those within an ion's own shell, which colour many such crystals, are missing. If p, d or f levels of Hg form a band edge, spin–orbit coupling mixes them, which can brighten a weak or forbidden transition, though not one that parity forbids, and can shrink the spread between polarisations.", "The onsets share the error of HSE06's gap. In our tests on 44 magnetic insulators of 3d metals, HSE06 missed the measured gap, mostly an edge of absorption, by 0.7 eV on average, and was usually too wide.", "The remaining notes are on the crystal's structure and ground state.", "In our tests on oxides, the gap in r²SCAN with a U missed measured ones by 0.5 eV on average, and was about as often too wide as too narrow.", "r²SCAN+U can choose the wrong magnetic order, or give one to a crystal that really has none."], "values": {"refractive_index_at_long_wavelengths": 2.5, "electronic_permittivity": 6.27, "refractive_index_at_589_nm": 2.68, "refractive_index_at_589_nm_by_polarisation": {"nearly perpendicular to the bc plane": 2.61, "along b": 2.68, "at 8° from c": 2.75}, "birefringence_at_long_wavelengths": 0.093, "birefringence_at_589_nm": 0.14, "abbe_number": 10, "onset_of_direct_absorption_at_1_per_μm_eV": 2.86, "onset_above_band_gap_eV": 0.17, "onset_of_direct_absorption_at_10_per_μm_eV": 3.39, "direct_absorption_at_589_nm_per_μm": 0, "efficiency_of_an_ideal_solar_cell_0.5_μm_thick_by_direct_absorption_percent": 5.9}, "structure": {"cell": {"a": 10.989, "b": 5.832, "c": 4.979, "beta": 107.33}, "sites": [["Hg", "4i", 0.278, 0, 0.8384], ["Mn", "2a", 0, 0, 0], ["Mn", "4h", 0, 0.2569, 0.5], ["O", "4i", 0.0936, 0, 0.3927], ["O", "4i", 0.3998, 0, 0.5528], ["O", "8j", 0.0992, 0.2222, 0.8809]], "relaxed_in": "r²SCAN+U (U = 1.7 eV on Mn)", "starting_structure": "a calculated one, made by putting other elements into a structure from the Materials Project or the Crystallography Open Database and relaxing it with the learned potential PET-OMat"}, "ground_state": {"method": "r²SCAN+U", "program": "dft", "energy_above_hull_meV_per_atom": 0, "magnetic_order": "antiferromagnetic"}, "notes_on_the_results": {"notes": ["Every transition is moved up by 1.11 eV, which makes the least direct gap 2.82 eV, as in HSE06. The band gap in HSE06 is 2.69 eV, and without phonons nothing is absorbed between the two.", "The transition across r²SCAN+U's least direct gap is forbidden or nearly so: its Kane energy 2|p|²/m is under 0.01 eV. The first transition at that point whose mean Kane energy is 1 eV or more lies 1.51 eV higher.", "Some polarisation reaches 1 per μm at 2.84 eV, and at 3.25 eV all of them do, a spread of 0.42 eV. The first polarisation lies at 6° from c and the last at 6° from a, 72° apart.", "Up to 10 eV, the mean ε₂, smoothed by 0.1 eV, has a peak of 10 at 5.0 eV.", "Sunlight (AM1.5G) offers 4.1 mA/cm² above the band gap of 2.69 eV, of which a film 500 nm thick on a mirror, with no reflection at its front, absorbs 2.7 by direct transitions. With only the radiative loss of a perfect absorber with that gap, a film's efficiency would be 5.9%."]}, "run_times": {"this_property": ["HSE06 single point with band energies (26 atoms, 30 k-points, bands at 12 k-points, spin-polarised): 2.3 min on 16 vCPUs (Intel Xeon).", "r²SCAN+U single point with independent-particle optics (26 atoms, 144 k-points, 233 bands, k·p interpolation between the k-points, spin-polarised): 3.9 min on 16 vCPUs (Intel Xeon).", "r²SCAN+U single point with independent-particle optics (26 atoms, 144 k-points, 1 k-point for the optics, 66 empty bands, spin-polarised): 90 s on 16 vCPUs (Intel Xeon).", "Together these used 2.0 vCPU-hours."]}}